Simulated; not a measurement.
{"formula": "GaPoBr", "space_group": "P2_1/c", "property": "point defect", "of": {"defect": "interstitial H"}, "method": {"name": "HSE06 supercell at one k-point, with the atoms held where r²SCAN+rVV10 left them after a search in PBEsol, and corrected for its size", "program": "VASP 6.6.1, with our DFT code for the band gap and the permittivities, and pydefect 0.10.1 for the correction", "known_error": "Hydrogen's levels were 0.09 eV from measured ones on average in eight semiconductors."}, "notes": ["Charges from +1 to −1 were calculated, in a supercell of 48 atoms whose images lie 11.0 Å apart. There, at one mean-value k-point, away from Γ, VASP relaxed eleven defect structures with PBEsol, and then, with r²SCAN+rVV10, the best at each charge that the defect held. A relaxation stops, often at its first step in the second functional, once it is predicted to gain under 4 meV more in the first or 8 meV in the second, and that gain is counted. One that runs out of steps may have up to 50 meV left. The size correction (after Kumagai and Oba) uses a static permittivity of 6.0 to 12.3 by axis.", "Only its likeliest places were calculated, so a lower one may have been missed. Only the nearest neighbours are listed, so longer bonds may be left out.", "The remaining notes are on the crystal's structure and ground state.", "Nearly all the compounds of Po from which the hull is built are copies of like elements' compounds, so a missing competing phase is likelier than usual.", "Without spin–orbit coupling, the gap in r²SCAN+rVV10 of a compound of Pb, Bi or Po can be far wider than the real one, as it is in PbTe and Bi₂Te₃.", "With spin–orbit coupling a gap in r²SCAN+rVV10 is usually too narrow, so it needn't be nearer the real one than the gap without."], "caution": "The crystal's structure or ground state is in some doubt; see the notes after the results.", "values": {"host_band_gap_eV": 2.19, "stable_charges": [1, -1], "transition_levels": [{"charges": "+1/-1", "above_valence_band_eV": 1.22, "below_conduction_band_eV": 0.97}]}, "structure": {"cell": {"a": 7.424, "b": 7.317, "c": 8.154, "beta": 117.71}, "sites": [["Ga", "4e", 0.0341, 0.1999, 0.3983], ["Po", "4e", 0.2063, 0.6379, 0.9322], ["Br", "4e", 0.3195, 0.1153, 0.0833]], "relaxed_in": "r²SCAN+rVV10", "starting_structure": "a guess, made by putting other elements into another crystal's structure, with its cell estimated from like compounds, by learned potentials and a fit to DFT's volumes"}, "ground_state": {"method": "r²SCAN+rVV10", "program": "our DFT code", "energy_above_hull_meV_per_atom": 20, "magnetic_order": "none"}, "notes_on_the_results": {"notes": ["VASP then ran HSE06 on four of the defect's structures and on the perfect cell, with the atoms held. Those are the states that were stable in r²SCAN or might become so, and the hybrid hasn't tested any other charge. The valence-band top is the perfect cell's highest level, moved by r²SCAN's step from its k-point to the true top, and the gap of 2.2 eV is HSE06's by our DFT code. These values leave out spin–orbit coupling, which narrows the ground state's gap by 0.56 eV.", "As the Fermi level rises through the gap, the defect's charge goes from +1 to −1. (+1/−1) lies 1.22 eV above the valence-band top and 0.97 eV below the conduction-band bottom. It takes more than one electron at once (negative U), and there the charge 0 lies 0.40 eV higher.", "Counting from the valence-band top, the study from r²SCAN+rVV10's energies, in the same gap, has (+1/−1) at 1.13 eV.", "At a charge of +1, it has 1 Po at 1.78 Å, and one Ga atom has moved 1.3 Å away from it. At a charge of −1, it has 1 Ga at 1.53 Å, and one Ga atom has moved 1.6 Å towards it.", "The remaining notes are on the crystal's structure and ground state.", "The crystal lies 20 meV per atom above another structure of this formula, one built by analogy with a form of GaTeCl, in space group Pnnm."]}, "run_times": {"this_property": ["Our DFT code, r²SCAN single point (12 atoms, 30 k-points): 18 s on 4 vCPUs (Intel Xeon).", "Our DFT code, r²SCAN single point (12 atoms, 5×5×5 k-mesh): 14 s on 16 vCPUs (Intel Xeon).", "Our DFT code, r²SCAN single point with band energies (12 atoms, 30 k-points, bands at 85 k-points): 25 s on 16 vCPUs (Intel Xeon).", "Our DFT code, r²SCAN single point with band energies, 3 runs (12 atoms): from 23 s (30 k-points, bands at 10 k-points) to 44 s (48 k-points, bands at 4 k-points) on 4 vCPUs (Intel Xeon), summing to 1.7 min.", "Our DFT code, HSE06 single point with band energies (12 atoms, 30 k-points, bands at 2 k-points): 3.3 min on 16 vCPUs (Intel Xeon).", "Our DFT code, r²SCAN DFPT Γ-point phonons, permittivity and Born charges with their ground state (12 atoms, 36 k-points, 360-point k-mesh for the field's response in a reduced basis): 26 min on 16 vCPUs (Intel Xeon).", "pydefect, finite-size charge corrections, 21 runs: 2 to 5 s each on 4 vCPUs, summing to 64 s.", "Its runs, timed or not, include those on the perfect crystal, and the semilocal search for the defect's structures."]}}